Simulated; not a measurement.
{"formula": "BaAg4Br6", "space_group": "I-42m", "property": "refractive index and optical absorption", "method": {"name": "r²SCAN+rVV10 by independent particles, moved to HSE06's gap, without excitons, local fields, phonons or spin–orbit coupling", "program": "dft", "known_error": "In our tests on 54 crystals with direct gaps over 1.2 eV, it missed the refractive index measured below the gap by 3% on average, while Abbe numbers were about a quarter too high, and absorption near the edge was often only half the measured."}, "notes": ["The onsets share the error of HSE06's gap. In our tests on 80 compounds of Cu or Ag, HSE06 missed the measured gap by 0.35 eV on average, and was usually too narrow.", "The remaining notes are on the crystal's structure and ground state.", "r²SCAN+rVV10 puts Cu's and Ag's filled d levels too high, so such a compound's gap is typically 1 to 2 eV too narrow, and can close."], "caution": "Some of these results are doubtful; see the notes after them.", "structure": {"cell": {"a": 5.557, "c": 21.428}, "sites": [["Ag", "8i", 0.181, 0.181, 0.3304], ["Ba", "2a", 0, 0, 0], ["Br", "4e", 0, 0, 0.2271], ["Br", "8h", 0, 0.5, 0.0868]], "relaxed_in": "r²SCAN+rVV10", "starting_structure": "a calculated one from the Alexandria database"}, "values": {"refractive_index_at_long_wavelengths": 1.97, "electronic_permittivity": 3.88, "refractive_index_at_589_nm": 2.03, "refractive_index_at_589_nm_by_polarisation": {"across c": 2.01, "along c": 2.08}, "birefringence_at_long_wavelengths": 0.068, "birefringence_at_589_nm": 0.076, "abbe_number": 20, "onset_of_direct_absorption_at_1_per_μm_eV": 3.16, "onset_above_band_gap_eV": 0.1, "onset_of_direct_absorption_at_10_per_μm_eV": 4.27, "direct_absorption_at_589_nm_per_μm": 0, "efficiency_of_an_ideal_solar_cell_0.5_μm_thick_by_direct_absorption_percent": 2.9}, "ground_state": {"method": "r²SCAN+rVV10", "program": "dft", "energy_above_hull_meV_per_atom": 60, "magnetic_order": "none"}, "notes_on_the_results": {"notes": ["Every transition is moved up by 0.87 eV, which makes the least direct gap 3.06 eV, as in HSE06. That is also its band gap.", "The transition across r²SCAN+rVV10's least direct gap, at Γ, is allowed: its Kane energy 2|p|²/m is 1.07 eV, as a mean over polarisations (1.6 across c and 0.00 along c). That is summed over the 2 transitions within about 0.03 eV of the lowest.", "Some polarisation reaches 1 per μm at 3.11 eV, and at 3.52 eV all of them do, a spread of 0.41 eV. By axis, it is first reached at 3.11 eV across c and 3.52 eV along c.", "Up to 10 eV, the mean ε₂, smoothed by 0.1 eV, has peaks of 4.3 at 6.7 eV and 5.4 at 7.7 eV.", "Sunlight (AM1.5G) offers 1.5 mA/cm² above the band gap of 3.06 eV, of which a film 500 nm thick on a mirror, with no reflection at its front, absorbs 1.1. With only the radiative loss of a perfect absorber with that gap, a film's efficiency would be 2.9%.", "Spin–orbit coupling, which is left out, narrows the band gap by 0.05 eV, and may move the onsets by as much."]}, "run_times": {"this_property": ["HSE06 single point with band energies (11 atoms, 32 k-points, bands at 2 k-points): 27 s on 16 vCPUs (Intel Xeon).", "r²SCAN+rVV10 single point with independent-particle optics (11 atoms, 75 k-points, 128 bands, k·p interpolation between the k-points): 87 s on 4 vCPUs (Intel Xeon).", "r²SCAN+rVV10 single point with independent-particle optics (11 atoms, 75 k-points, 1 k-point for the optics, 27 empty bands): 26 s on 4 vCPUs (AMD EPYC).", "Together these used 15 vCPU-minutes."]}}